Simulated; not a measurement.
{"formula": "Cs2AgVS4", "space_group": "Fddd", "property": "infrared spectrum", "method": {"name": "r²SCAN+rVV10, from the harmonic vibrations at Γ and the Born charges, with the response to a field in r²SCAN", "program": "dft", "known_error": "In our tests of r²SCAN on 200 measured infrared and Raman lines of 41 crystals, half of the frequencies were within 1.6% and nine in ten within 7%, soft ones worst, but no intensity was compared with a measurement."}, "notes": ["By symmetry, the optical modes are 4Ag + 6B1g + 7B2g + 7B3g, seen in Raman spectra alone; 5B1u + 6B2u + 6B3u, seen in infrared spectra alone; and 4Au, seen in neither.", "Only a few kinds of bond are examined in naming a mode's motion, so it may also stretch others.", "The lines are at their harmonic, transverse frequencies. Stability away from Γ wasn't calculated. Intensities are areas, averaged over directions and for a mole of the formula as it's written. A relative one has the largest as 100, and is null where symmetry forbids the line. Brackets give the direction of the field that is absorbed. Only the main shares of the kinetic energy are given.", "The remaining notes are on the crystal's structure and ground state.", "r²SCAN+rVV10 puts Cu's and Ag's filled d levels too high, so such a compound's gap is typically 0.6 to 1.1 eV too narrow, and can close."], "caution": "Some of these results are doubtful; see the notes after them.", "values": {"infrared_active_lines": 17, "strongest_line_cm-1": 450, "its_intensity_km_per_mol": 547, "total_intensity_km_per_mol": 1325, "highest_polar_longitudinal_frequency_cm-1": 479, "lines": [{"frequency_cm-1": 10, "symmetry": "B3g", "relative_intensity": null, "raman_active": true, "kinetic_energy": "Cs 78%, S 16%"}, {"frequency_cm-1": 26, "symmetry": "B2g", "relative_intensity": null, "raman_active": true, "kinetic_energy": "Ag 37%, Cs 31%, S 23%"}, {"frequency_cm-1": 31, "symmetry": "B3g", "relative_intensity": null, "raman_active": true, "kinetic_energy": "Cs 36%, S 29%, Ag 23%"}, {"frequency_cm-1": 40, "symmetry": "B2g", "relative_intensity": null, "raman_active": true, "kinetic_energy": "Cs 95%"}, {"frequency_cm-1": 42, "symmetry": "B2u (∥ b)", "relative_intensity": 1, "raman_active": false, "kinetic_energy": "Cs 81%"}, {"frequency_cm-1": 43, "symmetry": "B1g", "relative_intensity": null, "raman_active": true, "kinetic_energy": "Ag 81%"}, {"frequency_cm-1": 44, "symmetry": "B3u (∥ a)", "relative_intensity": 1, "raman_active": false, "kinetic_energy": "Cs 85%"}, {"frequency_cm-1": 53, "symmetry": "B1u (∥ c)", "relative_intensity": 0, "raman_active": false, "kinetic_energy": "Ag 68%, Cs 21%"}, {"frequency_cm-1": 61, "symmetry": "B1g", "relative_intensity": null, "raman_active": true, "kinetic_energy": "Cs 91%"}, {"frequency_cm-1": 64, "symmetry": "Ag", "relative_intensity": null, "raman_active": true, "kinetic_energy": "Cs 98%"}, {"frequency_cm-1": 72, "symmetry": "B2u (∥ b)", "relative_intensity": 0, "raman_active": false, "kinetic_energy": "Ag 55%, Cs 37%"}, {"frequency_cm-1": 73, "symmetry": "Au", "relative_intensity": null, "raman_active": false, "kinetic_energy": "Cs 100%"}, {"frequency_cm-1": 75, "symmetry": "B2g", "relative_intensity": null, "raman_active": true, "kinetic_energy": "Ag 51%, Cs 37%"}, {"frequency_cm-1": 77, "symmetry": "B3u (∥ a)", "relative_intensity": 5, "raman_active": false, "kinetic_energy": "Cs 59%, Ag 20%, S 16%"}, {"frequency_cm-1": 82, "symmetry": "B3g", "relative_intensity": null, "raman_active": true, "kinetic_energy": "Cs 70%, Ag 17%"}, {"frequency_cm-1": 92, "symmetry": "B1g", "relative_intensity": null, "raman_active": true, "kinetic_energy": "S 65%, V 27%", "motion": "shifts VS₄ groups"}, {"frequency_cm-1": 93, "symmetry": "B2g", "relative_intensity": null, "raman_active": true, "kinetic_energy": "S 46%, Cs 36%, V 17%"}, {"frequency_cm-1": 93, "symmetry": "B2u (∥ b)", "relative_intensity": 13, "raman_active": false, "kinetic_energy": "S 48%, Cs 32%, V 19%", "motion": "shifts VS₄ groups"}, {"frequency_cm-1": 93, "symmetry": "B3u (∥ a)", "relative_intensity": 0, "raman_active": false, "kinetic_energy": "S 92%", "motion": "turns VS₄ groups"}, {"frequency_cm-1": 94, "symmetry": "B1u (∥ c)", "relative_intensity": 12, "raman_active": false, "kinetic_energy": "S 47%, Cs 31%, V 21%", "motion": "shifts VS₄ groups"}, {"frequency_cm-1": 97, "symmetry": "B3g", "relative_intensity": null, "raman_active": true, "kinetic_energy": "S 84%", "motion": "turns VS₄ groups"}, {"frequency_cm-1": 153, "symmetry": "B3u (∥ a)", "relative_intensity": 8, "raman_active": false, "kinetic_energy": "Ag 49%, S 33%, V 17%"}, {"frequency_cm-1": 155, "symmetry": "B3g", "relative_intensity": null, "raman_active": true, "kinetic_energy": "Ag 48%, S 33%, V 18%"}, {"frequency_cm-1": 178, "symmetry": "B1u (∥ c)", "relative_intensity": 0, "raman_active": false, "kinetic_energy": "S 80%, V 16%"}, {"frequency_cm-1": 179, "symmetry": "B1g", "relative_intensity": null, "raman_active": true, "kinetic_energy": "S 77%, V 19%"}, {"frequency_cm-1": 179, "symmetry": "Ag", "relative_intensity": null, "raman_active": true, "kinetic_energy": "S 98%", "motion": "bends VS₄ groups"}, {"frequency_cm-1": 182, "symmetry": "Au", "relative_intensity": null, "raman_active": false, "kinetic_energy": "S 100%", "motion": "bends VS₄ groups"}, {"frequency_cm-1": 182, "symmetry": "B2u (∥ b)", "relative_intensity": 0, "raman_active": false, "kinetic_energy": "S 80%, V 16%"}, {"frequency_cm-1": 185, "symmetry": "B2g", "relative_intensity": null, "raman_active": true, "kinetic_energy": "S 80%, V 16%"}, {"frequency_cm-1": 219, "symmetry": "B1u (∥ c)", "relative_intensity": 1, "raman_active": false, "kinetic_energy": "S 92%", "motion": "stretches Ag–S"}, {"frequency_cm-1": 220, "symmetry": "B1g", "relative_intensity": null, "raman_active": true, "kinetic_energy": "S 93%", "motion": "stretches Ag–S"}, {"frequency_cm-1": 222, "symmetry": "B2u (∥ b)", "relative_intensity": 1, "raman_active": false, "kinetic_energy": "S 92%", "motion": "stretches Ag–S"}, {"frequency_cm-1": 223, "symmetry": "B2g", "relative_intensity": null, "raman_active": true, "kinetic_energy": "S 92%", "motion": "stretches Ag–S"}, {"frequency_cm-1": 270, "symmetry": "Ag", "relative_intensity": null, "raman_active": true, "kinetic_energy": "S 100%", "motion": "bends VS₄ groups"}, {"frequency_cm-1": 270, "symmetry": "Au", "relative_intensity": null, "raman_active": false, "kinetic_energy": "S 100%", "motion": "bends VS₄ groups"}, {"frequency_cm-1": 290, "symmetry": "B3u (∥ a)", "relative_intensity": 0, "raman_active": false, "kinetic_energy": "S 85%", "motion": "bends VS₄ groups"}, {"frequency_cm-1": 291, "symmetry": "B3g", "relative_intensity": null, "raman_active": true, "kinetic_energy": "S 85%", "motion": "bends VS₄ groups"}, {"frequency_cm-1": 403, "symmetry": "Au", "relative_intensity": null, "raman_active": false, "kinetic_energy": "S 100%", "motion": "stretches V–S symmetrically"}, {"frequency_cm-1": 404, "symmetry": "Ag", "relative_intensity": null, "raman_active": true, "kinetic_energy": "S 100%", "motion": "stretches V–S symmetrically"}, {"frequency_cm-1": 450, "symmetry": "B3u (∥ a)", "relative_intensity": 100, "raman_active": false, "kinetic_energy": "V 57%, S 43%", "motion": "stretches V–S antisymmetrically"}, {"frequency_cm-1": 454, "symmetry": "B3g", "relative_intensity": null, "raman_active": true, "kinetic_energy": "V 56%, S 44%", "motion": "stretches V–S antisymmetrically"}, {"frequency_cm-1": 460, "symmetry": "B2u (∥ b)", "relative_intensity": 57, "raman_active": false, "kinetic_energy": "V 53%, S 46%", "motion": "stretches V–S antisymmetrically"}, {"frequency_cm-1": 465, "symmetry": "B1u (∥ c)", "relative_intensity": 40, "raman_active": false, "kinetic_energy": "V 52%, S 47%", "motion": "stretches V–S antisymmetrically"}, {"frequency_cm-1": 465, "symmetry": "B2g", "relative_intensity": null, "raman_active": true, "kinetic_energy": "V 53%, S 47%", "motion": "stretches V–S antisymmetrically"}, {"frequency_cm-1": 478, "symmetry": "B1g", "relative_intensity": null, "raman_active": true, "kinetic_energy": "V 50%, S 49%", "motion": "stretches V–S antisymmetrically"}]}, "structure": {"origin_choice": 2, "cell": {"a": 5.812, "b": 13.916, "c": 23.981}, "sites": [["Cs", "16g", 0.125, 0.125, 0.4448], ["Ag", "8a", 0.125, 0.125, 0.125], ["V", "8b", 0.125, 0.125, 0.625], ["S", "32h", 0.0799, 0.2823, 0.9283]], "relaxed_in": "r²SCAN+rVV10", "starting_structure": "a measured one from the Crystallography Open Database"}, "ground_state": {"method": "r²SCAN+rVV10", "program": "dft", "energy_above_hull_meV_per_atom": 0, "magnetic_order": "none"}, "notes_on_the_results": {"notes": ["The Born charges, as means over directions and each element's atoms, are 1.35 for Cs, 0.29 for Ag, 2.19 for V and −1.30 for S. A line's dipole needn't follow from the mean Born charges, since their principal values run from 1.51 to 3.09 for V and from −2.57 to −0.57 for S.", "The lowest vibration at Γ, at 10 cm⁻¹, is too near zero to tell whether the crystal would distort."]}, "run_times": {"this_property": ["r²SCAN+rVV10 finite-difference Γ-point phonons with their ground state (16 atoms, 40 k-points): 78 s on 16 vCPUs (AMD EPYC).", "r²SCAN DFPT permittivity and Born charges with their ground state (16 atoms, 40 k-points, further k-points of its own for the field's response): 18 s on 16 vCPUs (Intel Xeon).", "Together these used 26 vCPU-minutes."]}}